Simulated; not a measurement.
{"formula": "Zn2GaAl", "space_group": "P4/mmm", "property": "plasma frequency and Fermi velocity", "method": {"name": "r²SCAN", "program": "The DFT code and BoltzTraP2 26.3.1", "known_error": "In our tests on 28 metals, its plasma frequencies missed the measured ones by 13% in the median and were mostly too high, most of all in the magnets Fe and FeSn, at 1.7 and 2.6 times the measured."}, "notes": ["BoltzTraP2 interpolated the bands from 755 irreducible k-points. The sums over the Fermi surface are at 300 K, without spin–orbit coupling. The plasma frequency is Drude's, unscreened. All electrons are taken to have one mean free path λ, which isn't calculated. Correlations that make electrons heavier are left out."], "values": {"plasma_frequency_eV": 11.75, "rms_fermi_velocity_1e5_m_per_s": 16.7, "resistivity_times_mean_free_path_1e-16_ohm_m2": 6.14, "lowest_plasma_frequency_eV": 11.29, "highest_plasma_frequency_eV": 11.98, "resistivity_times_mean_free_path_along_best_axis_1e-16_ohm_m2": 5.93, "resistivity_times_mean_free_path_along_worst_axis_1e-16_ohm_m2": 6.61}, "structure": {"cell": {"a": 3.942, "c": 3.983}, "sites": [["Zn", "2e", 0, 0.5, 0.5], ["Ga", "1a", 0, 0, 0], ["Al", "1c", 0.5, 0.5, 0]], "relaxed_in": "r²SCAN", "starting_structure": "a calculated one from the Alexandria database"}, "ground_state": {"method": "r²SCAN", "program": "dft", "energy_above_hull_meV_per_atom": 72, "magnetic_order": "none"}, "notes_on_the_results": {"notes": ["The plasma frequency is 11.98 eV in the ab plane and 11.29 along c, with a root mean square of 11.75. On their own k-mesh, these sums have 0.29 states per eV and atom at the Fermi level.", "The resistivity times λ is 5.93 × 10⁻¹⁶ Ω m² in the ab plane and 6.61 along c, with a harmonic mean of 6.14."]}, "run_times": {"this_property": ["r²SCAN single point with band energies, 5 runs (4 atoms, 686 k-points): from 9 s (bands at 294 k-points) to 15 s (bands at 320 k-points) on 4 vCPUs (Intel Xeon), summing to 64 s.", "BoltzTraP2, band interpolation and Boltzmann transport, 3 runs (4 atoms, 6 bands): from 8 s (120 irreducible k-points) to 11 s (755 irreducible k-points) on 4 vCPUs (AMD EPYC), summing to 27 s.", "Together these used 6.1 vCPU-minutes."]}}